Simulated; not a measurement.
{"formula": "LaZnAl2", "space_group": "Pnma", "property": "electric field gradients and quadrupole couplings", "method": {"name": "r²SCAN", "program": "dft", "known_error": "In our tests on 74 crystals, 83 quadrupole couplings of various elements lay typically 10% from the measured ones, and within 25% four times in five, though small ones can be far off."}, "notes": ["The gradients are for atoms at rest. Vzz is the tensor's principal value of largest size. A coupling is the size of eQVzz/h, for the isotope's tabulated quadrupole moment Q (Stone, IAEA, INDC(NDS)-0833, 2021). A site's number counts its element's sites in the structure's order."], "caution": "Some of these results are doubtful; see the notes after them.", "structure": {"cell": {"a": 7.422, "b": 4.228, "c": 11.361}, "sites": [["La", "4c", 0.1416, 0.25, 0.1371], ["Zn", "4c", 0.0293, 0.25, 0.6552], ["Al", "4c", 0.1901, 0.25, 0.8471], ["Al", "4c", 0.1381, 0.25, 0.4398]], "relaxed_in": "r²SCAN", "starting_structure": "a calculated one from the Alexandria database"}, "values": {"sites": {"La": {"Vzz_1e21_V_per_m2": 2.72, "asymmetry": 0.08, "isotope": "139La", "quadrupole_coupling_size_MHz": 13.5, "highest_NQR_line_MHz": 2.9}, "Zn": {"Vzz_1e21_V_per_m2": -2.18, "asymmetry": 0.85, "isotope": "67Zn", "quadrupole_coupling_size_MHz": 6.43, "highest_NQR_line_MHz": 1.74}, "Al1": {"Vzz_1e21_V_per_m2": 0.94, "asymmetry": 0.44, "Vzz_axis": "along b", "isotope": "27Al", "quadrupole_coupling_size_MHz": 3.34, "highest_NQR_line_MHz": 0.967}, "Al2": {"Vzz_1e21_V_per_m2": 1.52, "asymmetry": 0.77, "Vzz_axis": "at 59° to its shortest bond (to Zn)", "isotope": "27Al", "quadrupole_coupling_size_MHz": 5.38, "highest_NQR_line_MHz": 1.48}}}, "ground_state": {"method": "r²SCAN", "program": "dft", "energy_above_hull_meV_per_atom": 73, "magnetic_order": "none"}, "notes_on_the_results": {"notes": ["By Löwdin's projections, Al1's p orbital along the axis of Vzz holds 0.76 electrons, and the two across it 0.91 each on average; Al2's p orbital along the axis of Vzz holds 0.78 electrons, and the two across it 0.89 each on average. These counts move charge from anions to cations, so they compare only between sites with like neighbours, and to about 0.03 electron. In our tests an imbalance of under 0.2 electron followed the gradient poorly.", "At La and Zn, a coarser mesh of k-points may change the gradient by up to a quarter, or by 0.04 × 10²¹ V/m² where it is small.", "Where the asymmetry is near 1, Vzz's sign and axis say little."]}, "run_times": {"this_property": ["r²SCAN single point with electric field gradients, 2 runs (16 atoms): 6 s (240 k-points) and 13 s (528 k-points) on 16 vCPUs (AMD EPYC).", "r²SCAN single point (16 atoms, 270 k-points): 17 s on 16 vCPUs (Intel Xeon).", "Together these used 9.6 vCPU-minutes."]}}